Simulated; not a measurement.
{"formula": "ScBO3", "space_group": "R-3c", "property": "point defect", "of": {"defect": "Mg on Sc's site"}, "method": {"name": "DD-RSH-CAM supercell at one k-point, with the atoms held where r²SCAN left them after a search in PBEsol, and corrected for its size", "program": "VASP 6.6.1, with our DFT code for the band gap and the permittivities, and pydefect 0.10.1 for the correction", "known_error": "Four deep acceptors' levels were 0.4 to 1.2 eV deeper than measured."}, "notes": ["Charges from +1 to −1 were calculated, in a supercell of 80 atoms whose images lie 9.5 Å apart. There, at one mean-value k-point, away from Γ, VASP relaxed six defect structures with PBEsol, and then, with r²SCAN, the best at each charge that the defect held. A relaxation stops, often at its first step in the second functional, once it is predicted to gain under 4 meV more in the first or 8 meV in the second, and that gain is counted. One that runs out of steps may have up to 50 meV left. The size correction (after Kumagai and Oba) uses a static permittivity of 12.6 to 13.4 by axis.", "Only the nearest neighbours are listed, so longer bonds may be left out.", "In our tests on nine oxides of Zn, Cd or main-group metals, DD-RSH-CAM's gap was always wider than the measured one, by 0.7 eV on average. So this gap may be too wide, and levels may lie nearer one edge or both than is given.", "The remaining notes are on the crystal's structure and ground state.", "The gap in r²SCAN is typically 20 to 30% too narrow, by our tests."], "caution": "Some of these results are doubtful; see the notes after them.", "structure": {"cell": {"a": 4.763, "c": 15.302}, "sites": [["Sc", "6b", 0, 0, 0], ["B", "6a", 0, 0, 0.25], ["O", "18e", 0.2893, 0, 0.25]], "relaxed_in": "r²SCAN", "starting_structure": "a measured one from the Crystallography Open Database"}, "values": {"host_band_gap_eV": 8.38, "stable_charges": [0, -1], "further_charges_may_be_stable": true, "transition_levels": [{"charges": "0/-1", "above_valence_band_eV": 2.04, "below_conduction_band_eV": 6.34}]}, "ground_state": {"method": "r²SCAN", "program": "our DFT code", "energy_above_hull_meV_per_atom": 0, "magnetic_order": "none"}, "notes_on_the_results": {"notes": ["VASP then ran DD-RSH-CAM on three of the defect's structures and on the perfect cell, with the atoms held. Those are the states that were stable in r²SCAN or might become so, and the hybrid hasn't tested any other charge. The valence-band top is the perfect cell's highest level, moved by r²SCAN's step from its k-point to the true top, and the gap of 8.4 eV is DD-RSH-CAM's by our DFT code. DD-RSH-CAM's share of exact exchange falls from 100% at short range to 28% at long range, which is the inverse of the crystal's electronic permittivity, and is half way between at 0.3 Å.", "As the Fermi level rises through the gap, the defect's charge goes from 0 to −1. (0/−1) lies 2.04 eV above the valence-band top and 6.34 eV below the conduction-band bottom. No positive state was found to be stable in the gap (but no starting structure put a second hole into the first one's distortion).", "Counting from the valence-band top, the study from r²SCAN's energies, in HSE06's gap of 6.3 eV, has (0/−1) at 1.31 eV. That puts (0/−1) 4.99 eV below HSE06's conduction-band bottom. That study's energy at a charge of 0 isn't plain r²SCAN's, whose self-interaction tends to spread a carrier. The trapped hole's energy is taken from its orbital, as calculated in the same structure without that carrier.", "At a charge of −1, it has 6 O at 2.11 Å, where Sc had 6 O at 2.13 Å. At a charge of 0, with one unpaired electron and 79% of the atoms' spin on one O, it has 6 O at 2.03 to 2.24 Å, where Sc had 6 O at 2.13 Å.", "At a charge of 0, DD-RSH-CAM leaves a force of 1.3 eV/Å, net of any in the perfect cell, on an atom, so that state might gain up to some tenths of an eV by relaxing. With self-interaction taken out, the study in r²SCAN traps a hole 1.31 eV from the valence-band top, at a charge of 0. Methods can differ by half an eV or more on such a carrier, even on one structure."]}, "run_times": {"this_property": ["Our DFT code, r²SCAN DFPT permittivity and Born charges with their ground state (10 atoms, 108 k-points, further k-points of its own for the field's response): 12 s on 4 vCPUs (AMD EPYC).", "Our DFT code, RPA@r²SCAN dielectric matrix at one q-point with its ground state (10 atoms, 4 k-points, 899 empty bands, 150 eV screening cutoff): 7 s on 16 vCPUs (AMD EPYC).", "Our DFT code, DD-RSH-CAM single point (10 atoms, 4×4×4 k-mesh): 8 s on 16 vCPUs (AMD EPYC).", "Our DFT code, DD-RSH-CAM's screened stand-in single point with band energies (10 atoms, 4×4×4 k-mesh, bands at 1 k-point): 17 s on 16 vCPUs (AMD EPYC).", "Our DFT code, r²SCAN single point (10 atoms, 108 k-points): 5 s on 4 vCPUs (AMD EPYC).", "Our DFT code, HSE06 single point with band energies (10 atoms, 4×4×4 k-mesh, bands at 1 k-point): 11 s on 16 vCPUs (AMD EPYC).", "Our DFT code, r²SCAN single point with band energies (10 atoms, 196 k-points, bands at 4 k-points): 7 s on 4 vCPUs (AMD EPYC).", "Our DFT code, r²SCAN DFPT Γ-point phonons, permittivity and Born charges with their ground state (10 atoms, 108 k-points, further k-points of its own for the field's response): 11 s on 16 vCPUs (AMD EPYC).", "pydefect, finite-size charge corrections, 10 runs: 2 to 4 s each on 4 vCPUs, summing to 30 s.", "Its runs, timed or not, include those on the perfect crystal, and the semilocal search for the defect's structures."]}}